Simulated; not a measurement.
{"formula": "CaPdAl2", "space_group": "Cmcm", "property": "optical response and colour of a metal", "method": {"name": "r²SCAN", "program": "dft", "known_error": "In our tests on 21 metals, its reflectance near 633 nm missed the measured one by 4 percentage points in the median, but by 19 to 28 in copper, TiN and AuAl₂, and in an earlier test by 38 in VN."}, "notes": ["The spectrum is that of independent particles, without local fields or spin–orbit coupling. The free electrons' damping isn't calculated, but taken as 0.1 eV. The transitions between bands are smeared by 0.1 eV, and their lifetimes, which would smooth peaks and dips, are left out.", "A reflectance is a flat surface's at normal incidence, and the colour is that of its mirror reflection in daylight. They and ε are means over polarisations. The film is free-standing and has that mean ε, and the sunlight is AM1.5G. The sphere is far smaller than the wavelength, and a value for a range is a mean over photon energy. The dip is the lowest clear local minimum from 390 to 750 nm, and its place is only rough.", "The lowest plasmon is taken as the first energy at which ε₁ rises through zero with an ε₂ under 2, or under 5 if that zero is sharp. The strongest peak of energy loss can lie far higher. Over 8 eV ε₁ often grazes zero, so the plasmon can be many eV wide, and another zero could have counted. Its energy hasn't been tested against measurement."], "values": {"unscreened_plasma_energy_of_free_electrons_eV": 5.08, "least_unscreened_plasma_energy_over_polarisations_eV": 4.05, "polarisation_of_plasmon_and_onset": "along c", "lowest_plasmon_eV": 13.4, "interband_onset_eV": null, "reflectance_percent": {"450 nm": 49, "550 nm": 48, "633 nm": 54, "650 nm": 56}, "permittivity_at_633_nm": {"ε1": -2.9, "ε2": 12}, "dip_in_reflectance": {"wavelength_nm": 500, "reflectance_percent": 47}, "interband_ε2": {"0.5 eV": 47, "0.75 eV": 42, "1 eV": 29, "1.25 eV": 18, "1.5 eV": 12, "2 eV": 12, "3 eV": 11, "5 eV": 4.0}, "plasmonic_quality_−ε1/ε2_at_633_nm": 0.24, "colour_CIELAB": {"L*": 75, "a*": 4, "b*": 0, "C*": 4}, "sunlight_absorbed_by_an_opaque_piece_percent": 38, "daylight_through_a_10_nm_film_percent": 34, "width_of_hyperbolic_range_eV": 0.0, "absorption_of_a_small_sphere_in_water_um2_per_um3": {"400 to 700 nm": 21, "700 to 1350 nm": 6.7}, "mean_interband_ε2_from_800_to_2500_nm": 30}, "structure": {"cell": {"a": 4.226, "b": 10.393, "c": 7.274}, "sites": [["Ca", "4c", 0, 0.0565, 0.25], ["Pd", "4c", 0, 0.7813, 0.25], ["Al", "8f", 0, 0.3367, 0.0576]], "relaxed_in": "r²SCAN", "starting_structure": "a calculated one from the Alexandria database"}, "ground_state": {"method": "r²SCAN", "program": "dft", "energy_above_hull_meV_per_atom": 0, "magnetic_order": "none"}, "notes_on_the_results": {"notes": ["The free electrons' plasma energy is 5.08 eV (5.1 along a, 4.1 along b and 5.9 along c). The plasmon is given for light polarised along c, where the crystal conducts best. That polarisation's ε₁ first rises through zero at 2.49 eV, but with an ε₂ of 7.9 that is too damped to count as a plasmon. The lowest zero that is sharp, or has little loss, is the plasmon at 13.40 eV.", "For light polarised along c, the ε₂ of the transitions between bands is already over 1 at 0.3 eV, the lowest energy that is looked at, so no onset is given. A clear window, in which it stays under 1 just above the plasmon, is looked for only where the plasmon lies under 5 eV.", "At 633 nm, by axis, ε is −5.1 + 9.1i along a, 2.4 + 18i along b and −6.1 + 9.8i along c. Depending on the polarisation, it reflects 55% along a, 49% along b and 58% along c, a contrast of 9 points.", "The absorption of a small sphere of it in water has no strong, clear peak between 0.5 and 5 eV, but rises to 110 μm² per μm³ by 5 eV. The sphere's plasmon needs ε₁ near −3.5 and a small ε₂.", "From 5.44 eV to 6.59 eV, ε₁ is negative for one polarisation and positive for another, and that is the widest of several such stretches. But to count as hyperbolic it has to be larger in size than ε₂ in both, and no such range is 0.05 eV wide. Within that stretch it comes nearest at 6.00 eV, where ε is −2.1 + 4.7i along a, 0.64 + 3.9i along b and −0.93 + 3.5i along c."]}, "run_times": {"this_property": ["r²SCAN single point with independent-particle optics (8 atoms, 400 k-points, 67 empty bands): 8.3 min on 4 vCPUs (AMD EPYC)."]}}